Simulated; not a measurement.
{"formula": "YbAu4", "space_group": "I4/m", "property": "Bader charges", "method": {"name": "r²SCAN, with Bader's analysis of the density", "program": "our DFT code", "known_error": "In our tests on over 100 crystals, our DFT code's and VASP's mean charges of an element differed by 0.01 e in the median, and by about 0.3 e at most, in perchlorates, where our DFT code's match a calculation with all the electrons."}, "notes": ["A Bader charge is not an oxidation state: in a salt it's usually smaller, and in an alloy it also counts how the atoms share the space.", "Our own script averages the atoms' charges, and gives any maximum of the density on a bond between two like atoms of a non-metal or metalloid to those atoms.", "Electrons between the atoms, as in an electride, count as an atom's unless the density has a maximum there.", "The values leave out spin–orbit coupling.", "The remaining notes are on the crystal's structure and ground state.", "r²SCAN binds trivalent Yb too weakly, by about 0.6 eV for each Yb atom beyond its usual error, and divalent YbCl₂ by 0.4, in our tests against measurement. It also puts Yb's filled 4f levels too high, which narrows the gap of a compound of divalent Yb or closes it."], "caution": "The crystal's structure or ground state is in some doubt; see the notes after the results.", "values": {"mean_charges_e": {"Yb": 1.57, "Au": -0.39}, "mean_basin_volumes_Å3": {"Yb": 13.8, "Au": 20.4}}, "structure": {"cell": {"a": 6.684, "c": 4.267}, "sites": [["Yb", "2a", 0, 0, 0], ["Au", "8h", 0.1981, 0.4064, 0]], "relaxed_in": "r²SCAN", "starting_structure": "a measured one from the Crystallography Open Database"}, "ground_state": {"method": "r²SCAN", "program": "our DFT code", "energy_above_hull_meV_per_atom": 1, "magnetic_order": "antiferromagnetic"}, "notes_on_the_results": {"notes": ["The remaining notes are on the crystal's structure and ground state.", "Its volume ends 5% larger than in the measured structure from which it began, which is beyond the usual error.", "DFT often gives a metal weak moments that the real one lacks, so this one's may not be real.", "Spin–orbit coupling takes the ground state's density of states at the Fermi level from 0.95 to 1.65 per eV per atom. So large a change may come from a sharp peak, and is then unreliable.", "Spin–orbit coupling takes the ground state's largest spin moment from 0.34 to 0.21 μB."]}, "run_times": {"this_property": ["Our DFT code, r²SCAN single point with Bader charges, with its SCF unconverged (10 atoms, 720 k-points, spin-polarised): 5.7 min on 16 vCPUs (AMD EPYC).", "Our DFT code, r²SCAN single point with Bader charges (10 atoms, 720 k-points, spin-polarised): 1.8 h on 32 vCPUs (Intel Xeon).", "Together these used 60 vCPU-hours."]}}